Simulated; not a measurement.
{"formula": "KTl2AuO2", "space_group": "Pnnm", "property": "band gap", "method": {"name": "HSE06, without phonons or spin–orbit coupling, but for the values that name the coupling", "program": "dft", "known_error": "In our tests on 27 semiconductors to which it gave under 1 eV, HSE06 missed the measured gap by 0.2 eV on average."}, "notes": ["The change that spin–orbit coupling makes to the gap is from HSE06 made self-consistent with it.", "In our tests on 16 gaps under 4 eV, HSE06 with the coupling was 0.2 eV narrower than measured on average, and it can be 1 eV narrower in an ionic crystal.", "Coordinates of k are in the reciprocal axes of the conventional cell."], "structure": {"cell": {"a": 6.532, "b": 11.724, "c": 3.491}, "sites": [["K", "2a", 0, 0, 0], ["Tl", "4g", 0.3368, 0.231, 0], ["Au", "2c", 0, 0.5, 0], ["O", "4g", 0.2478, 0.6024, 0]], "relaxed_in": "r²SCAN+rVV10", "starting_structure": "a calculated one, made by putting other elements into a structure from the Materials Project or the Crystallography Open Database and relaxing it with the learned potential PET-OMat"}, "values": {"band_gap_eV": 0.97, "gap_type": "indirect", "valence_top_at": "zone-boundary point k = (0.5, 0, 0.5)", "conduction_bottom_at": "Γ", "least_direct_gap_eV": 1.33, "least_direct_gap_at": "Γ", "band_gap_with_spin_orbit_eV": 0.83, "least_direct_gap_with_spin_orbit_eV": 1.22}, "ground_state": {"method": "r²SCAN+rVV10", "program": "dft", "energy_above_hull_meV_per_atom": 96, "band_gap_eV": 0.63, "band_gap_with_spin_orbit_eV": 0.48, "magnetic_order": "none"}, "notes_on_the_results": {"notes": ["The coupling changes the ground state's gap by at most a third, and on average narrows its direct gaps by under a third of the least one, so the bands are taken not to be inverted by it."]}, "run_times": {"this_property": ["HSE06 single point with band energies, 3 runs (12 atoms): from 10 s (20 k-points, bands at 8 k-points) to 32 s (40 k-points, bands at 6 k-points) on 16 vCPUs (Intel Xeon), summing to 63 s.", "HSE06+SOC single point with band energies (12 atoms, 40 k-points, bands at 1 k-point): 61 s on 32 vCPUs (Intel Xeon).", "Together these used 49 vCPU-minutes."]}}